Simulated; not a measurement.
{"material": "Os on GaAs(110)", "family": "semiconductors under one contact", "design": {"semiconductor": "GaAs", "face": "(110)", "contact": "Os"}, "name": "Os on GaAs(110)", "semiconductor": "GaAs", "semiconductor_face": "(110)", "contact": "Os", "contact_structure": "hcp", "contact_space_group": "P6_3/mmc", "spin": "none, so any magnetic order is left out", "terminating_element": null, "segregated_element": null, "method": "Periodic cells of alternating semiconductor and contact, each with two interfaces and its own orientation of the contact, which takes the strain. The learned potential PET-MAD chose each cell's endings and arrangement. Our DFT code then relaxed all but the semiconductor's middle in r²SCAN (PAW, 480 eV). A barrier joins r²SCAN's Fermi level to the bulk's HSE06 band edges through the electrostatic potential in that middle, with spin–orbit coupling in the valence edge. It and the interface energy are means of the cell's two interfaces. The interface energy is against the bulk semiconductor and the strained contact, whose strain energy is the learned potential's, at the chemical potentials given, which are in the middle of any range that is left free, and against the pure element for any added atoms. That with no reservoir has each cell at the potentials that favour it least, of those that the two crystals allow. A relaxation has settled once its forces are under 0.12 eV/Å and the next step promises under 0.03 eV, or once they are under 0.35 eV/Å and two steps have gained under 0.03 eV.", "check_against_measurements": {"summary": "The calculated electron barriers were compared with 84 published values, for cleanly laid metals and a few silicides on 16 semiconductors, and their difference between two semiconductors under one contact was 0.42 eV off (root mean square), or 0.38 eV without two partly finished cases. Diamond, SiC, GaN and ZnO were then set aside, as their barriers had been 0.6 to 1.2 eV off in separate checks of changing the contact, and on the other eleven it was 0.30 eV off, against 0.58 eV for predicting none, with barriers that were 0.16 eV too low on average, and nearly 0.4 eV on ZnS, ZnTe and CdTe. The difference between two contacts on one III–V crystal was worse than predicting none, and so was that between two nitrides or other such compounds on Si or Ge. On Ge, counting a later comparison, six of the seven contacts that were calculated under 0.35 eV measure 0.49 to 0.60. The ordered alloys, InAs, GaSb, AlSb, AlP, BP, BAs, BeTe, CdSe, the polar faces of CdS, compound contacts on any of these but Si and Ge, hole barriers, interface energies and the effect of changing the face are unchecked.", "properties": {"electron barrier": {"bar": "missed, with an error in a change of 0.42 eV, against a bar of 0.40 and 1.50 for predicting no change, once two partly finished cases are counted", "least_change_taken_as_resolved": "0.45 eV"}}, "failed": {"a barrier's change between two contacts on one III–V crystal": "an error in a change of 0.22 eV, against a bar of 0.40 and 0.17 for predicting no change", "a barrier's change between two nitrides or other such compounds on Si or Ge": "an error in a change of 0.36 eV, against a bar of 0.40 and 0.26 for predicting no change"}}, "notes": ["arsenic's chemical potential is against its layers as r²SCAN relaxed them, which lie much further apart than in grey arsenic", "every interface is clean and at 0 K; the search lets the outer 3 to 4 Å of each crystal mix, which for a reactive metal can take up most or all of the contact, as that may be only 11 Å thick", "the search is short and can miss the lowest arrangement, and the barriers have no image lowering or band bending", "the k-mesh is shifted to leave out the zone's centre, so states at a band's very edge aren't sampled; a negative barrier means that the Fermi level lies in the band, and its size is rough", "VASP supplied the band edges' small steps from the k-mesh to the true extrema, and the spin–orbit shift"], "caution": "Some of these results are doubtful; see the notes after them.", "electron_barrier_eV": 0.51, "hole_barrier_eV": 0.71, "hse06_band_gap_eV": 1.23, "interface_energy_J_per_m2": 1.99, "interface_energy_with_no_reservoir_J_per_m2": 2.04, "values_are": "means over the cells", "cells_without_a_result": 0, "barrier_standard_error_eV": 0.11, "barrier_standard_error_is": "from the difference between a cell's two interfaces", "chemical_potentials_against_the_elements_eV": {"Ga": -0.45, "As": -0.45, "Os": 0.0}, "cells": [{"contact_face": "(0001)", "contact_strains_percent": [0.9, -5.3], "area_angstrom2": 68.2, "formula": "As42Ga44Os83", "electron_barrier_eV": 0.71, "hole_barrier_eV": 0.51, "interface_energy_J_per_m2": 1.89, "rough_electron_barriers_at_the_semiconductors_upper_and_lower_faces_from_the_field_in_its_middle_eV": [0.95, 0.47], "k_mesh": [4, 4, 1], "largest_force_eV_per_angstrom": 0.083, "relaxation_settled": true, "thickest_mixed_layer_angstrom": 0.1, "contact_atoms": 83, "contact_atoms_over_3.6_angstrom_from_the_semiconductors": 53, "structure_from_the_learned_potential": {"lattice_angstrom": [[4.01, 5.671, 0.0], [-8.019, 5.671, 0.0], [1.433, -4.071, 45.479]], "species": ["Os", "Os", "Os", "Os", "Os", "Os", "Os", "Os", "Os", "Os", "Os", "Os", "Os", "Os", "Os", "Os", "Os", "Os", "Os", "Ga", "Os", "Ga", "As", "As", "Ga", "As", "Ga", "As", "As", "As", "Ga", "Ga", "Ga", "Ga", "Ga", "Ga", "As", "As", "As", "Ga", "As", "Ga", "As", "Ga", "As", "Ga", "As", "Ga", "As", "Ga", "As", "Ga", "As", "Ga", "As", "Ga", "As", "Ga", "As", "Ga", "As", "Ga", "As", "Ga", "As", "Ga", "As", "Ga", "As", "Ga", "As", "Ga", "As", "Ga", "As", "Ga", "As", "Ga", "As", "Ga", "As", "As", "As", "As", "Ga", "Ga", "Ga", "Ga", "Ga", "Ga", "As", "As", "As", "Ga", "Ga", "Ga", "As", "As", "As", "Ga", "As", "As", "As", "Ga", "Ga", "Os", "Ga", "Os", "Os", "Os", "Os", "Os", "Os", "Os", "Os", "Os", "Os", "Os", "Os", "Os", "Os", "Os", "Os", "Os", "Os", "Os", "Os", "Os", "Os", "Os", "Os", "Os", "Os", "Os", "Os", "Os", "Os", "Os", "Os", "Os", "Os", "Os", "Os", "Os", "Os", "Os", "Os", "Os", "Os", "Os", "Os", "Os", "Os", "Os", "Os", "Os", "Os", "Os", "Os", "Os", "Os", "Os", "Os", "Os", "Os", "Os", "Os", "Os", "Os"], "cartesian_positions_angstrom": [[-4.56, 6.456, -16.394], [0.921, 1.819, -16.36], [0.175, 6.977, -16.343], [-1.994, 5.422, -16.343], [-2.36, 7.984, -16.328], [-4.178, 3.893, -16.308], [-1.63, 2.837, -16.296], [2.745, 5.907, -16.282], [-4.915, 8.998, -16.26], [0.558, 4.384, -16.278], [-2.745, 10.572, -16.272], [1.713, 7.112, -14.218], [-5.17, 5.146, -14.188], [-0.424, 5.606, -14.165], [-0.752, 8.171, -14.162], [-7.728, 6.095, -14.156], [-0.106, 2.959, -14.131], [-2.642, 4.044, -14.13], [-3.316, 9.133, -14.073], [-2.975, 6.588, -14.048], [2.115, 4.556, -13.97], [-5.58, 7.64, -13.872], [-4.198, 10.445, -12.165], [0.39, 4.459, -12.166], [-1.715, 2.639, -12.079], [-4.182, 4.271, -12.071], [-2.128, 8.356, -11.963], [-5.996, 7.261, -10.277], [-2.062, 6.993, -9.996], [2.043, 7.158, -9.965], [0.051, 5.706, -9.999], [-4.165, 5.704, -9.94], [-3.899, 11.485, -9.893], [-5.992, 8.406, -8.106], [-2.024, 8.496, -8.007], [-1.993, 2.901, -7.967], [-4.02, 9.906, -8.03], [0.048, 4.245, -8.031], [-4.036, 4.233, -8.004], [-4.01, 5.671, -6.015], [-2.005, 7.088, -6.015], [0.0, 0.0, -6.015], [-6.015, 7.088, -6.015], [0.0, 5.671, -6.015], [-2.005, 1.418, -6.015], [-2.005, 8.506, -4.01], [-4.01, 4.253, -4.01], [2.005, 2.835, -4.01], [-4.01, 9.924, -4.01], [-2.005, 2.835, -4.01], [0.0, 4.253, -4.01], [-4.01, 5.671, -2.005], [-2.005, 7.088, -2.005], [0.0, 0.0, -2.005], [-6.015, 7.088, -2.005], [0.0, 5.671, -2.005], [-2.005, 1.418, -2.005], [-2.005, 8.506, 0.0], [-4.01, 4.253, 0.0], [2.005, 2.835, 0.0], [-4.01, 9.924, 0.0], [-2.005, 2.835, 0.0], [0.0, 4.253, 0.0], [-4.01, 5.671, 2.005], [-2.005, 7.088, 2.005], [0.0, 0.0, 2.005], [-6.015, 7.088, 2.005], [0.0, 5.671, 2.005], [-2.005, 1.418, 2.005], [-2.005, 8.506, 4.01], [-4.01, 4.253, 4.01], [2.005, 2.835, 4.01], [-4.01, 9.924, 4.01], [-2.005, 2.835, 4.01], [0.0, 4.253, 4.01], [-4.01, 5.671, 6.015], [-2.005, 7.088, 6.015], [0.0, 0.0, 6.015], [-6.015, 7.088, 6.015], [0.0, 5.671, 6.015], [-2.005, 1.418, 6.015], [-0.005, 4.238, 8.004], [-4.008, 9.938, 8.033], [-4.011, 4.273, 8.037], [-2.026, 2.843, 8.007], [-2.004, 8.515, 8.021], [-5.999, 8.501, 8.03], [-0.031, 5.681, 9.985], [-4.013, 11.302, 10.101], [-3.986, 5.626, 10.114], [1.99, 7.051, 9.981], [-6.001, 7.056, 10.018], [-2.014, 7.114, 10.038], [-2.01, 8.793, 11.842], [-2.158, 2.886, 11.883], [-5.84, 8.597, 11.9], [-0.02, 4.142, 11.94], [-4.009, 10.15, 12.254], [-3.993, 4.433, 12.26], [-0.066, 5.573, 13.847], [1.971, 7.13, 14.041], [-5.658, 7.328, 14.105], [-2.169, 7.704, 14.135], [-4.183, 10.104, 15.746], [-3.467, 4.981, 15.763], [-3.884, 7.542, 15.896], [-0.918, 3.825, 15.941], [-1.235, 6.338, 15.969], [1.31, 5.453, 16.041], [-6.064, 5.89, 16.03], [-1.596, 9.122, 16.038], [1.647, 2.965, 16.043], [0.855, 8.103, 16.06], [-0.538, 1.293, 16.065], [-2.283, 7.677, 18.146], [0.255, 6.655, 18.169], [-7.014, 7.172, 18.178], [-4.828, 8.739, 18.192], [-4.474, 6.142, 18.195], [-1.57, 2.545, 18.227], [2.837, 5.622, 18.244], [-4.103, 3.589, 18.262], [-1.915, 5.11, 18.28], [0.63, 4.088, 18.292], [-2.656, 10.255, 18.292], [0.89, 8.045, 20.411], [-3.482, 4.964, 20.409], [-6.026, 5.99, 20.4], [-0.559, 1.347, 20.413], [-1.297, 6.504, 20.393], [-3.844, 7.533, 20.387], [1.633, 2.888, 20.402], [-0.932, 3.92, 20.415], [-1.658, 9.067, 20.406], [-4.211, 10.107, 20.413], [1.26, 5.48, 20.413], [-4.106, 3.57, 22.598], [-4.469, 6.15, 22.599], [-7.017, 7.178, 22.592], [-1.555, 2.537, 22.599], [-2.287, 7.69, 22.591], [-4.831, 8.722, 22.6], [0.638, 4.084, 22.599], [-1.918, 5.118, 22.603], [-2.643, 10.271, 22.596], [2.822, 5.63, 22.601], [0.263, 6.662, 22.596], [0.89, 8.049, 24.776], [-3.481, 4.957, 24.784], [-6.027, 5.986, 24.788], [-0.561, 1.346, 24.779], [-1.298, 6.502, 24.79], [-3.846, 7.531, 24.789], [1.624, 2.894, 24.789], [-0.931, 3.926, 24.783], [-1.662, 9.078, 24.779], [-4.206, 10.109, 24.783], [1.258, 5.474, 24.784], [-4.108, 3.579, 26.966], [-4.464, 6.141, 26.992], [-7.018, 7.175, 26.97], [-1.55, 2.537, 26.966], [-2.288, 7.688, 26.978], [-4.828, 8.72, 26.975], [0.63, 4.092, 26.963], [-1.927, 5.115, 26.984], [-2.647, 10.276, 26.976], [2.823, 5.627, 26.963], [0.262, 6.662, 26.971]]}, "structure_relaxed_in_r2scan": {"lattice_angstrom": [[4.01, 5.671, 0.0], [-8.019, 5.671, 0.0], [1.454, -4.094, 45.445]], "species": ["Os", "Os", "Os", "Os", "Os", "Os", "Os", "Os", "Os", "Os", "Os", "Os", "Os", "Os", "Os", "Os", "Os", "Os", "Os", "Ga", "Os", "Ga", "As", "As", "Ga", "As", "Ga", "As", "As", "As", "Ga", "Ga", "Ga", "Ga", "Ga", "Ga", "As", "As", "As", "Ga", "As", "Ga", "As", "Ga", "As", "Ga", "As", "Ga", "As", "Ga", "As", "Ga", "As", "Ga", "As", "Ga", "As", "Ga", "As", "Ga", "As", "Ga", "As", "Ga", "As", "Ga", "As", "Ga", "As", "Ga", "As", "Ga", "As", "Ga", "As", "Ga", "As", "Ga", "As", "Ga", "As", "As", "As", "As", "Ga", "Ga", "Ga", "Ga", "Ga", "Ga", "As", "As", "As", "Ga", "Ga", "Ga", "As", "As", "As", "Ga", "As", "As", "As", "Ga", "Ga", "Os", "Ga", "Os", "Os", "Os", "Os", "Os", "Os", "Os", "Os", "Os", "Os", "Os", "Os", "Os", "Os", "Os", "Os", "Os", "Os", "Os", "Os", "Os", "Os", "Os", "Os", "Os", "Os", "Os", "Os", "Os", "Os", "Os", "Os", "Os", "Os", "Os", "Os", "Os", "Os", "Os", "Os", "Os", "Os", "Os", "Os", "Os", "Os", "Os", "Os", "Os", "Os", "Os", "Os", "Os", "Os", "Os", "Os", "Os", "Os", "Os", "Os", "Os", "Os"], "cartesian_positions_angstrom": [[-4.575, 6.47, -16.401], [0.909, 1.84, -16.351], [0.16, 6.993, -16.314], [-2.004, 5.438, -16.339], [-2.393, 8.011, -16.325], [-4.202, 3.919, -16.276], [-1.654, 2.852, -16.285], [2.713, 5.926, -16.278], [-4.913, 9.007, -16.283], [0.532, 4.4, -16.276], [-2.749, 10.598, -16.271], [1.695, 7.127, -14.205], [-5.178, 5.163, -14.177], [-0.415, 5.595, -14.165], [-0.746, 8.185, -14.152], [-7.769, 6.086, -14.176], [-0.116, 2.961, -14.154], [-2.642, 4.054, -14.131], [-3.307, 9.152, -14.074], [-2.961, 6.595, -14.067], [2.102, 4.574, -13.951], [-5.603, 7.643, -13.901], [-4.203, 10.45, -12.158], [0.334, 4.447, -12.151], [-1.686, 2.568, -12.085], [-4.18, 4.271, -12.076], [-2.142, 8.331, -11.978], [-5.987, 7.274, -10.275], [-2.055, 6.987, -9.989], [2.052, 7.15, -9.951], [0.06, 5.702, -9.984], [-4.165, 5.71, -9.935], [-3.879, 11.493, -9.874], [-5.99, 8.4, -8.103], [-2.022, 8.493, -8.008], [-1.989, 2.904, -7.965], [-4.021, 9.904, -8.019], [0.057, 4.245, -8.017], [-4.033, 4.235, -8.005], [-4.01, 5.671, -6.015], [-2.005, 7.088, -6.015], [0.0, 0.0, -6.015], [-6.015, 7.088, -6.015], [0.0, 5.671, -6.015], [-2.005, 1.418, -6.015], [-2.005, 8.506, -4.01], [-4.01, 4.253, -4.01], [2.005, 2.835, -4.01], [-4.01, 9.924, -4.01], [-2.005, 2.835, -4.01], [0.0, 4.253, -4.01], [-4.01, 5.671, -2.005], [-2.005, 7.088, -2.005], [0.0, 0.0, -2.005], [-6.015, 7.088, -2.005], [0.0, 5.671, -2.005], [-2.005, 1.418, -2.005], [-2.005, 8.506, 0.0], [-4.01, 4.253, 0.0], [2.005, 2.835, 0.0], [-4.01, 9.924, 0.0], [-2.005, 2.835, 0.0], [0.0, 4.253, 0.0], [-4.01, 5.671, 2.005], [-2.005, 7.088, 2.005], [0.0, 0.0, 2.005], [-6.015, 7.088, 2.005], [0.0, 5.671, 2.005], [-2.005, 1.418, 2.005], [-2.005, 8.506, 4.01], [-4.01, 4.253, 4.01], [2.005, 2.835, 4.01], [-4.01, 9.924, 4.01], [-2.005, 2.835, 4.01], [0.0, 4.253, 4.01], [-4.01, 5.671, 6.015], [-2.005, 7.088, 6.015], [0.0, 0.0, 6.015], [-6.015, 7.088, 6.015], [0.0, 5.671, 6.015], [-2.005, 1.418, 6.015], [-0.012, 4.24, 8.005], [-4.011, 9.942, 8.03], [-4.016, 4.275, 8.027], [-2.034, 2.842, 8.004], [-2.009, 8.515, 8.015], [-6.004, 8.506, 8.02], [-0.046, 5.687, 9.983], [-4.015, 11.308, 10.093], [-3.998, 5.63, 10.094], [1.984, 7.05, 9.976], [-6.008, 7.066, 10.001], [-2.029, 7.12, 10.033], [-2.022, 8.825, 11.815], [-2.204, 2.918, 11.844], [-5.849, 8.627, 11.873], [-0.043, 4.135, 11.928], [-4.019, 10.173, 12.243], [-4.011, 4.469, 12.246], [-0.115, 5.527, 13.871], [1.94, 7.102, 14.057], [-5.663, 7.336, 14.096], [-2.148, 7.753, 14.134], [-4.165, 10.13, 15.79], [-3.486, 4.978, 15.778], [-3.886, 7.562, 15.912], [-0.876, 3.849, 16.022], [-1.235, 6.365, 15.976], [1.314, 5.467, 16.056], [-6.027, 5.92, 16.056], [-1.606, 9.114, 16.073], [1.686, 2.943, 16.083], [0.866, 8.11, 16.071], [-0.566, 1.323, 16.091], [-2.278, 7.681, 18.161], [0.27, 6.653, 18.158], [-7.0, 7.176, 18.171], [-4.807, 8.736, 18.22], [-4.455, 6.141, 18.227], [-1.568, 2.546, 18.263], [2.839, 5.623, 18.256], [-4.096, 3.583, 18.286], [-1.911, 5.116, 18.3], [0.659, 4.084, 18.292], [-2.636, 10.248, 18.28], [0.894, 8.034, 20.4], [-3.478, 4.954, 20.41], [-6.017, 5.981, 20.376], [-0.557, 1.34, 20.414], [-1.293, 6.5, 20.39], [-3.843, 7.524, 20.412], [1.638, 2.878, 20.408], [-0.922, 3.914, 20.394], [-1.655, 9.06, 20.401], [-4.203, 10.108, 20.396], [1.272, 5.463, 20.405], [-4.096, 3.566, 22.586], [-4.464, 6.148, 22.606], [-7.012, 7.176, 22.569], [-1.548, 2.536, 22.602], [-2.273, 7.688, 22.572], [-4.825, 8.72, 22.595], [0.646, 4.083, 22.584], [-1.904, 5.115, 22.59], [-2.631, 10.272, 22.58], [2.83, 5.632, 22.604], [0.274, 6.657, 22.576], [0.891, 8.041, 24.77], [-3.474, 4.951, 24.775], [-6.023, 5.979, 24.777], [-0.552, 1.342, 24.778], [-1.294, 6.501, 24.789], [-3.842, 7.522, 24.781], [1.624, 2.887, 24.797], [-0.921, 3.926, 24.769], [-1.662, 9.072, 24.782], [-4.201, 10.107, 24.759], [1.263, 5.467, 24.791], [-4.102, 3.577, 26.951], [-4.458, 6.14, 26.99], [-7.005, 7.167, 26.972], [-1.539, 2.54, 26.965], [-2.29, 7.694, 26.99], [-4.824, 8.72, 26.973], [0.637, 4.094, 26.977], [-1.921, 5.119, 26.987], [-2.648, 10.273, 26.978], [2.829, 5.628, 26.957], [0.268, 6.66, 26.952]]}}, {"contact_face": "(0001)", "contact_strains_percent": [0.9, -5.3], "area_angstrom2": 68.2, "formula": "As42Ga42Os75", "electron_barrier_eV": 0.48, "hole_barrier_eV": 0.74, "interface_energy_J_per_m2": 1.9, "k_mesh": [4, 4, 1], "largest_force_eV_per_angstrom": 0.081, "relaxation_settled": true, "thickest_mixed_layer_angstrom": 0.0, "contact_atoms": 75, "contact_atoms_over_3.6_angstrom_from_the_semiconductors": 49, "structure_from_the_learned_potential": {"lattice_angstrom": [[4.01, 5.671, 0.0], [-8.019, 5.671, 0.0], [-4.204, 0.757, 43.459]], "species": ["Os", "Os", "Os", "Os", "Os", "Os", "Os", "Os", "Os", "Os", "Os", "Os", "Os", "Os", "Os", "Os", "Os", "Os", "Os", "Os", "Os", "Ga", "As", "As", "Ga", "As", "Ga", "As", "Ga", "As", "Ga", "As", "Ga", "Ga", "Ga", "Ga", "As", "As", "As", "Ga", "As", "Ga", "As", "Ga", "As", "Ga", "As", "Ga", "As", "Ga", "As", "Ga", "As", "Ga", "As", "Ga", "As", "Ga", "As", "Ga", "As", "Ga", "As", "Ga", "As", "Ga", "As", "Ga", "As", "Ga", "As", "Ga", "As", "Ga", "As", "Ga", "As", "Ga", "As", "Ga", "As", "As", "As", "As", "Ga", "Ga", "Ga", "Ga", "Ga", "As", "As", "As", "Ga", "As", "Ga", "As", "Ga", "Ga", "As", "Ga", "Ga", "As", "As", "As", "Ga", "Os", "Os", "Os", "Os", "Os", "Os", "Os", "Os", "Os", "Os", "Os", "Os", "Os", "Os", "Os", "Os", "Os", "Os", "Os", "Os", "Os", "Os", "Os", "Os", "Os", "Os", "Os", "Os", "Os", "Os", "Os", "Os", "Os", "Os", "Os", "Os", "Os", "Os", "Os", "Os", "Os", "Os", "Os", "Os", "Os", "Os", "Os", "Os", "Os", "Os", "Os", "Os", "Os", "Os"], "cartesian_positions_angstrom": [[-2.441, 9.326, -16.41], [-3.147, 6.775, -16.394], [-0.637, 7.3, -16.368], [-5.001, 8.82, -16.349], [-5.714, 6.252, -16.347], [-1.343, 4.711, -16.338], [1.202, 5.231, -16.33], [3.762, 5.736, -16.327], [-2.093, 2.128, -16.317], [-3.907, 4.193, -16.319], [0.465, 2.65, -16.309], [-4.553, 7.308, -14.235], [-5.386, 4.722, -14.215], [-3.862, 9.836, -14.218], [-1.003, 3.198, -14.19], [-2.784, 5.305, -14.204], [-7.096, 6.811, -14.189], [-0.243, 5.754, -14.179], [1.535, 3.743, -14.165], [2.325, 6.25, -14.16], [0.413, 8.363, -14.138], [-2.061, 7.801, -13.776], [-4.146, 11.268, -12.318], [-3.972, 4.41, -12.224], [-5.868, 7.927, -12.156], [0.062, 4.3, -12.163], [-2.142, 2.207, -12.112], [-2.0, 7.197, -10.317], [-0.126, 5.69, -9.992], [-5.918, 7.098, -9.901], [-3.871, 5.684, -9.98], [1.918, 7.084, -9.858], [-4.009, 11.503, -9.863], [-1.986, 8.363, -8.14], [-5.99, 8.575, -7.962], [-2.047, 2.907, -7.936], [-3.949, 9.896, -8.033], [-0.016, 4.245, -8.023], [-4.056, 4.236, -8.02], [-4.01, 5.671, -6.015], [-2.005, 7.088, -6.015], [0.0, 0.0, -6.015], [-6.015, 7.088, -6.015], [0.0, 5.671, -6.015], [-2.005, 1.418, -6.015], [-2.005, 8.506, -4.01], [-4.01, 4.253, -4.01], [2.005, 2.835, -4.01], [-4.01, 9.924, -4.01], [-2.005, 2.835, -4.01], [0.0, 4.253, -4.01], [-4.01, 5.671, -2.005], [-2.005, 7.088, -2.005], [0.0, 0.0, -2.005], [-6.015, 7.088, -2.005], [0.0, 5.671, -2.005], [-2.005, 1.418, -2.005], [-2.005, 8.506, 0.0], [-4.01, 4.253, 0.0], [2.005, 2.835, 0.0], [-4.01, 9.924, 0.0], [-2.005, 2.835, 0.0], [0.0, 4.253, 0.0], [-4.01, 5.671, 2.005], [-2.005, 7.088, 2.005], [0.0, 0.0, 2.005], [-6.015, 7.088, 2.005], [0.0, 5.671, 2.005], [-2.005, 1.418, 2.005], [-2.005, 8.506, 4.01], [-4.01, 4.253, 4.01], [2.005, 2.835, 4.01], [-4.01, 9.924, 4.01], [-2.005, 2.835, 4.01], [0.0, 4.253, 4.01], [-4.01, 5.671, 6.015], [-2.005, 7.088, 6.015], [0.0, 0.0, 6.015], [-6.015, 7.088, 6.015], [0.0, 5.671, 6.015], [-2.005, 1.418, 6.015], [-4.01, 9.895, 7.996], [-4.003, 4.262, 8.015], [-0.009, 4.261, 8.052], [-6.038, 8.51, 8.01], [-2.006, 2.835, 8.02], [-1.984, 8.497, 8.024], [-4.057, 11.389, 9.916], [-3.989, 5.744, 9.964], [-6.041, 7.072, 10.017], [1.957, 7.063, 10.02], [-1.943, 7.059, 10.044], [0.016, 5.53, 10.175], [-4.105, 9.907, 11.856], [-2.007, 8.667, 11.868], [-3.911, 4.254, 11.899], [-6.146, 8.509, 11.993], [-1.866, 2.837, 11.981], [0.002, 4.347, 12.34], [-4.148, 10.721, 14.104], [-3.857, 5.086, 14.152], [-5.959, 7.112, 14.158], [2.028, 7.228, 14.219], [-2.15, 8.422, 14.318], [-0.061, 4.948, 15.749], [2.411, 5.511, 16.134], [-3.695, 9.074, 16.155], [1.758, 2.903, 16.17], [-4.487, 6.564, 16.162], [-5.092, 3.959, 16.184], [-0.784, 2.455, 16.195], [-1.861, 6.982, 16.21], [-7.022, 6.017, 16.192], [0.622, 7.54, 16.211], [-2.55, 4.457, 16.229], [2.101, 7.011, 18.313], [-5.555, 5.468, 18.306], [-4.104, 10.617, 18.311], [-2.258, 8.554, 18.321], [-4.819, 8.051, 18.324], [0.654, 1.861, 18.331], [-3.715, 3.402, 18.342], [-3.002, 5.97, 18.343], [1.361, 4.449, 18.363], [-1.15, 3.924, 18.389], [-0.445, 6.475, 18.403], [-3.718, 9.089, 20.525], [-4.457, 6.51, 20.536], [-5.181, 3.936, 20.532], [2.476, 5.482, 20.535], [1.748, 2.905, 20.532], [-7.004, 5.991, 20.534], [0.657, 7.544, 20.544], [-0.073, 4.966, 20.554], [-0.805, 2.385, 20.54], [-1.905, 7.03, 20.537], [-2.629, 4.45, 20.554], [-4.818, 8.039, 22.716], [-5.551, 5.461, 22.728], [-2.271, 8.556, 22.728], [1.375, 4.432, 22.725], [0.647, 1.85, 22.711], [-4.093, 10.614, 22.723], [-0.451, 6.498, 22.734], [-1.179, 3.916, 22.736], [2.102, 7.007, 22.724], [-3.001, 5.98, 22.728], [-3.732, 3.4, 22.731], [-3.724, 9.091, 24.914], [-4.453, 6.514, 24.916], [-5.186, 3.931, 24.916], [2.479, 5.481, 24.907], [1.749, 2.9, 24.896], [-7.003, 5.992, 24.908], [0.649, 7.546, 24.922], [-0.085, 4.969, 24.915], [-0.807, 2.386, 24.897], [-1.901, 7.029, 24.924], [-2.638, 4.45, 24.916]]}, "structure_relaxed_in_r2scan": {"lattice_angstrom": [[4.01, 5.671, 0.0], [-8.019, 5.671, 0.0], [-4.2, 0.762, 43.433]], "species": ["Os", "Os", "Os", "Os", "Os", "Os", "Os", "Os", "Os", "Os", "Os", "Os", "Os", "Os", "Os", "Os", "Os", "Os", "Os", "Os", "Os", "Ga", "As", "As", "Ga", "As", "Ga", "As", "Ga", "As", "Ga", "As", "Ga", "Ga", "Ga", "Ga", "As", "As", "As", "Ga", "As", "Ga", "As", "Ga", "As", "Ga", "As", "Ga", "As", "Ga", "As", "Ga", "As", "Ga", "As", "Ga", "As", "Ga", "As", "Ga", "As", "Ga", "As", "Ga", "As", "Ga", "As", "Ga", "As", "Ga", "As", "Ga", "As", "Ga", "As", "Ga", "As", "Ga", "As", "Ga", "As", "As", "As", "As", "Ga", "Ga", "Ga", "Ga", "Ga", "As", "As", "As", "Ga", "As", "Ga", "As", "Ga", "Ga", "As", "Ga", "Ga", "As", "As", "As", "Ga", "Os", "Os", "Os", "Os", "Os", "Os", "Os", "Os", "Os", "Os", "Os", "Os", "Os", "Os", "Os", "Os", "Os", "Os", "Os", "Os", "Os", "Os", "Os", "Os", "Os", "Os", "Os", "Os", "Os", "Os", "Os", "Os", "Os", "Os", "Os", "Os", "Os", "Os", "Os", "Os", "Os", "Os", "Os", "Os", "Os", "Os", "Os", "Os", "Os", "Os", "Os", "Os", "Os", "Os"], "cartesian_positions_angstrom": [[-2.435, 9.325, -16.421], [-3.155, 6.774, -16.412], [-0.634, 7.294, -16.376], [-4.984, 8.806, -16.349], [-5.706, 6.242, -16.335], [-1.351, 4.727, -16.328], [1.207, 5.232, -16.325], [3.761, 5.736, -16.334], [-2.085, 2.127, -16.31], [-3.904, 4.194, -16.308], [0.465, 2.642, -16.322], [-4.573, 7.31, -14.233], [-5.373, 4.701, -14.235], [-3.881, 9.868, -14.261], [-1.018, 3.242, -14.207], [-2.799, 5.293, -14.216], [-7.09, 6.78, -14.201], [-0.218, 5.754, -14.205], [1.535, 3.728, -14.206], [2.354, 6.244, -14.154], [0.42, 8.358, -14.146], [-2.08, 7.797, -13.792], [-4.119, 11.218, -12.303], [-3.964, 4.423, -12.219], [-5.873, 7.885, -12.168], [0.079, 4.309, -12.177], [-2.147, 2.179, -12.131], [-2.014, 7.238, -10.316], [-0.145, 5.723, -9.981], [-5.923, 7.087, -9.9], [-3.862, 5.698, -9.951], [1.923, 7.083, -9.865], [-4.004, 11.492, -9.841], [-1.992, 8.368, -8.132], [-5.994, 8.571, -7.968], [-2.048, 2.902, -7.942], [-3.955, 9.894, -8.007], [-0.018, 4.251, -8.023], [-4.059, 4.238, -8.003], [-4.01, 5.671, -6.015], [-2.005, 7.088, -6.015], [0.0, 0.0, -6.015], [-6.015, 7.088, -6.015], [0.0, 5.671, -6.015], [-2.005, 1.418, -6.015], [-2.005, 8.506, -4.01], [-4.01, 4.253, -4.01], [2.005, 2.835, -4.01], [-4.01, 9.924, -4.01], [-2.005, 2.835, -4.01], [0.0, 4.253, -4.01], [-4.01, 5.671, -2.005], [-2.005, 7.088, -2.005], [0.0, 0.0, -2.005], [-6.015, 7.088, -2.005], [0.0, 5.671, -2.005], [-2.005, 1.418, -2.005], [-2.005, 8.506, 0.0], [-4.01, 4.253, 0.0], [2.005, 2.835, 0.0], [-4.01, 9.924, 0.0], [-2.005, 2.835, 0.0], [0.0, 4.253, 0.0], [-4.01, 5.671, 2.005], [-2.005, 7.088, 2.005], [0.0, 0.0, 2.005], [-6.015, 7.088, 2.005], [0.0, 5.671, 2.005], [-2.005, 1.418, 2.005], [-2.005, 8.506, 4.01], [-4.01, 4.253, 4.01], [2.005, 2.835, 4.01], [-4.01, 9.924, 4.01], [-2.005, 2.835, 4.01], [0.0, 4.253, 4.01], [-4.01, 5.671, 6.015], [-2.005, 7.088, 6.015], [0.0, 0.0, 6.015], [-6.015, 7.088, 6.015], [0.0, 5.671, 6.015], [-2.005, 1.418, 6.015], [-4.009, 9.903, 7.998], [-4.005, 4.273, 8.016], [-0.007, 4.262, 8.038], [-6.035, 8.508, 8.014], [-2.011, 2.841, 8.016], [-1.985, 8.504, 8.019], [-4.058, 11.395, 9.924], [-3.991, 5.746, 9.976], [-6.041, 7.084, 10.02], [1.956, 7.073, 10.003], [-1.948, 7.063, 10.014], [0.012, 5.538, 10.153], [-4.1, 9.916, 11.859], [-2.003, 8.665, 11.843], [-3.917, 4.254, 11.903], [-6.166, 8.551, 11.98], [-1.857, 2.859, 11.955], [-0.01, 4.398, 12.331], [-4.163, 10.671, 14.128], [-3.874, 5.055, 14.171], [-5.94, 7.136, 14.172], [2.042, 7.256, 14.226], [-2.117, 8.385, 14.302], [-0.078, 4.948, 15.788], [2.416, 5.513, 16.14], [-3.664, 9.072, 16.153], [1.782, 2.905, 16.208], [-4.484, 6.56, 16.212], [-5.088, 3.942, 16.2], [-0.801, 2.446, 16.222], [-1.882, 7.02, 16.246], [-7.036, 6.066, 16.202], [0.631, 7.534, 16.24], [-2.573, 4.469, 16.238], [2.104, 7.014, 18.314], [-5.557, 5.466, 18.322], [-4.097, 10.625, 18.302], [-2.259, 8.559, 18.329], [-4.815, 8.06, 18.323], [0.65, 1.878, 18.324], [-3.705, 3.395, 18.342], [-2.989, 5.962, 18.351], [1.368, 4.448, 18.376], [-1.155, 3.927, 18.409], [-0.442, 6.476, 18.42], [-3.721, 9.09, 20.494], [-4.458, 6.514, 20.503], [-5.18, 3.932, 20.498], [2.48, 5.472, 20.508], [1.749, 2.906, 20.542], [-7.006, 5.984, 20.514], [0.654, 7.544, 20.54], [-0.076, 4.964, 20.533], [-0.805, 2.378, 20.524], [-1.906, 7.028, 20.522], [-2.632, 4.441, 20.549], [-4.808, 8.032, 22.703], [-5.545, 5.454, 22.728], [-2.266, 8.554, 22.726], [1.382, 4.435, 22.713], [0.655, 1.841, 22.69], [-4.088, 10.607, 22.721], [-0.449, 6.502, 22.724], [-1.179, 3.912, 22.739], [2.107, 6.999, 22.704], [-2.995, 5.972, 22.708], [-3.726, 3.394, 22.722], [-3.719, 9.084, 24.919], [-4.45, 6.513, 24.908], [-5.186, 3.932, 24.916], [2.478, 5.484, 24.9], [1.748, 2.896, 24.899], [-7.004, 5.99, 24.908], [0.654, 7.539, 24.937], [-0.081, 4.965, 24.89], [-0.808, 2.374, 24.885], [-1.906, 7.031, 24.935], [-2.635, 4.449, 24.933]]}}, {"contact_face": "(10-10)", "contact_strains_percent": [1.8, -5.6], "area_angstrom2": 91.0, "formula": "As52Ga53Os94", "electron_barrier_eV": 0.5, "hole_barrier_eV": 0.72, "interface_energy_J_per_m2": 2.16, "rough_electron_barriers_at_the_semiconductors_upper_and_lower_faces_from_the_field_in_its_middle_eV": [0.59, 0.42], "k_mesh": [4, 2, 1], "largest_force_eV_per_angstrom": 0.046, "relaxation_settled": true, "thickest_mixed_layer_angstrom": 0.1, "contact_atoms": 94, "contact_atoms_over_3.6_angstrom_from_the_semiconductors": 60, "structure_from_the_learned_potential": {"lattice_angstrom": [[4.01, 5.671, 0.0], [-12.029, 5.671, 0.0], [-4.702, 2.288, 40.637]], "species": ["Os", "Os", "Os", "Os", "Os", "Os", "Os", "Os", "Os", "Os", "Os", "Os", "Os", "Os", "Os", "Os", "Os", "Os", "Os", "Os", "Os", "Os", "Os", "Os", "Os", "Os", "Os", "Os", "Os", "Os", "Ga", "Os", "As", "Ga", "As", "Ga", "Ga", "As", "Ga", "As", "As", "As", "As", "Ga", "Ga", "As", "Ga", "Ga", "Ga", "Ga", "Ga", "Ga", "As", "As", "As", "As", "Ga", "As", "Ga", "As", "Ga", "As", "Ga", "As", "Ga", "As", "Ga", "As", "Ga", "As", "Ga", "As", "Ga", "As", "Ga", "As", "Ga", "As", "Ga", "As", "Ga", "As", "Ga", "As", "Ga", "As", "Ga", "As", "Ga", "As", "Ga", "As", "Ga", "As", "Ga", "As", "Ga", "As", "Ga", "As", "Ga", "As", "Ga", "As", "Ga", "As", "Ga", "As", "Ga", "As", "Ga", "As", "As", "As", "As", "As", "Ga", "Ga", "Ga", "Ga", "Ga", "Ga", "As", "Ga", "As", "Ga", "As", "As", "As", "Ga", "As", "Ga", "As", "Ga", "As", "Ga", "Os", "Os", "Os", "Os", "Os", "Os", "Os", "Os", "Os", "Os", "Os", "Os", "Os", "Os", "Os", "Os", "Os", "Os", "Os", "Os", "Os", "Os", "Os", "Os", "Os", "Os", "Os", "Os", "Os", "Os", "Os", "Os", "Os", "Os", "Os", "Os", "Os", "Os", "Os", "Os", "Os", "Os", "Os", "Os", "Os", "Os", "Os", "Os", "Os", "Os", "Os", "Os", "Os", "Os", "Os", "Os", "Os", "Os", "Os", "Os", "Os", "Os", "Os"], "cartesian_positions_angstrom": [[1.961, 4.042, -17.199], [-0.535, 3.344, -17.191], [-4.056, 6.883, -17.173], [-9.059, 5.456, -17.175], [-1.539, 7.597, -17.174], [-6.555, 6.157, -17.161], [-7.56, 10.416, -17.165], [-3.04, 2.624, -17.165], [-2.285, 5.105, -16.4], [-10.815, 7.233, -16.396], [-8.32, 7.926, -16.378], [2.722, 6.532, -16.357], [-5.81, 8.636, -16.352], [0.212, 5.809, -16.349], [-3.292, 9.376, -16.332], [-4.8, 4.4, -16.341], [-6.276, 10.752, -14.855], [-2.812, 7.232, -14.834], [-8.878, 10.092, -14.834], [-0.268, 7.94, -14.836], [0.754, 3.699, -14.826], [-1.756, 2.987, -14.799], [-5.334, 6.512, -14.78], [-7.84, 5.79, -14.727], [-3.525, 4.823, -14.046], [-4.569, 8.926, -13.982], [-7.128, 8.382, -13.992], [0.054, 1.177, -13.969], [-1.058, 5.506, -13.982], [1.48, 6.203, -13.971], [-9.513, 7.539, -13.836], [-5.994, 4.002, -13.832], [-7.804, 10.395, -12.555], [-1.856, 7.472, -12.45], [-7.779, 4.902, -12.406], [-2.424, 2.429, -12.334], [-5.708, 7.817, -12.09], [0.408, 4.875, -12.125], [0.634, 2.483, -11.972], [-4.296, 4.043, -11.886], [-10.09, 7.154, -10.093], [-1.898, 1.519, -10.024], [-2.071, 6.992, -10.041], [-8.009, 11.274, -10.1], [-8.055, 5.779, -10.096], [-5.958, 7.017, -9.872], [0.07, 5.818, -9.887], [-4.026, 5.522, -9.92], [-2.049, 8.486, -8.05], [-10.035, 8.481, -8.017], [-6.009, 8.565, -7.963], [-1.946, 2.852, -7.987], [-8.031, 4.298, -8.099], [-8.04, 9.901, -8.066], [0.039, 4.273, -8.007], [-4.012, 4.158, -7.942], [-8.019, 5.671, -6.015], [-6.015, 7.088, -6.015], [-4.01, 5.671, -6.015], [-2.005, 7.088, -6.015], [0.0, 0.0, -6.015], [-10.024, 7.088, -6.015], [0.0, 5.671, -6.015], [-2.005, 1.418, -6.015], [-6.015, 8.506, -4.01], [-8.019, 4.253, -4.01], [-6.015, 2.835, -4.01], [-4.01, 4.253, -4.01], [2.005, 2.835, -4.01], [-8.019, 9.924, -4.01], [-2.005, 2.835, -4.01], [0.0, 4.253, -4.01], [-8.019, 5.671, -2.005], [-6.015, 7.088, -2.005], [-4.01, 5.671, -2.005], [-2.005, 7.088, -2.005], [-12.029, 5.671, -2.005], [-10.024, 7.088, -2.005], [0.0, 5.671, -2.005], [-2.005, 1.418, -2.005], [-6.015, 8.506, 0.0], [-8.019, 4.253, 0.0], [-6.015, 2.835, 0.0], [-4.01, 4.253, 0.0], [2.005, 2.835, 0.0], [-8.019, 9.924, 0.0], [-2.005, 2.835, 0.0], [0.0, 4.253, 0.0], [-8.019, 5.671, 2.005], [-6.015, 7.088, 2.005], [-4.01, 5.671, 2.005], [-2.005, 7.088, 2.005], [0.0, 0.0, 2.005], [-10.024, 7.088, 2.005], [0.0, 5.671, 2.005], [-2.005, 1.418, 2.005], [-6.015, 8.506, 4.01], [-8.019, 4.253, 4.01], [-6.015, 2.835, 4.01], [-4.01, 4.253, 4.01], [-10.024, 8.506, 4.01], [-8.019, 9.924, 4.01], [-2.005, 2.835, 4.01], [0.0, 4.253, 4.01], [-8.019, 5.671, 6.015], [-6.015, 7.088, 6.015], [-4.01, 5.671, 6.015], [-2.005, 7.088, 6.015], [0.0, 0.0, 6.015], [-10.024, 7.088, 6.015], [0.0, 5.671, 6.015], [-2.005, 1.418, 6.015], [-8.032, 4.156, 7.927], [-3.972, 4.219, 7.996], [-8.024, 9.945, 8.064], [-0.022, 4.297, 8.099], [-10.045, 8.603, 7.947], [-1.974, 8.503, 7.991], [-6.053, 8.469, 8.046], [-1.982, 2.775, 8.084], [-8.082, 5.565, 9.864], [-3.93, 5.67, 9.94], [-10.015, 7.03, 9.827], [3.87, 5.859, 9.939], [-6.062, 6.937, 10.011], [0.108, 5.819, 10.07], [-1.968, 7.165, 10.029], [-2.011, 1.668, 10.275], [-4.413, 9.782, 11.816], [-9.875, 7.872, 12.033], [-3.685, 4.751, 12.275], [-2.488, 8.225, 12.214], [-7.942, 10.694, 12.285], [-5.972, 7.619, 12.354], [0.135, 4.917, 12.509], [-1.729, 2.063, 13.531], [-6.18, 9.828, 13.732], [-2.717, 6.376, 13.888], [-5.26, 5.662, 13.894], [-8.767, 9.085, 13.876], [0.691, 2.857, 13.888], [-7.732, 5.002, 13.957], [-0.183, 7.032, 13.924], [-0.023, 0.302, 14.594], [-3.428, 3.821, 14.6], [-9.538, 6.673, 14.679], [-5.966, 3.153, 14.709], [1.56, 5.267, 14.717], [-7.014, 7.397, 14.724], [-4.466, 8.099, 14.743], [-1.038, 4.578, 14.75], [-7.493, 9.547, 16.216], [-3.985, 5.958, 16.232], [-8.999, 4.566, 16.242], [-10.009, 8.811, 16.235], [-1.472, 6.691, 16.262], [-0.49, 2.417, 16.267], [-2.981, 1.729, 16.269], [-6.486, 5.267, 16.3], [0.275, 4.909, 17.05], [-5.74, 7.759, 17.061], [-3.232, 8.453, 17.064], [-10.756, 6.323, 17.054], [2.781, 5.624, 17.069], [-8.258, 7.054, 17.062], [-4.733, 3.506, 17.075], [-2.238, 4.197, 17.089], [-5.235, 5.632, 18.657], [-7.75, 4.915, 18.647], [-2.733, 6.337, 18.651], [0.766, 2.783, 18.632], [-6.245, 9.874, 18.652], [-1.733, 2.075, 18.671], [-8.751, 9.167, 18.642], [-0.22, 7.041, 18.637], [-6.999, 7.397, 19.474], [-9.507, 6.688, 19.468], [-4.487, 8.108, 19.479], [-0.979, 4.561, 19.468], [-12.007, 5.972, 19.482], [-3.489, 3.851, 19.486], [1.526, 5.263, 19.478], [-5.987, 3.144, 19.469], [-6.492, 5.27, 21.048], [-9.0, 4.564, 21.047], [-3.988, 5.982, 21.048], [-0.476, 2.431, 21.046], [-7.499, 9.521, 21.054], [-2.986, 1.717, 21.057], [-10.007, 8.812, 21.053], [-1.48, 6.688, 21.043], [-8.252, 7.038, 21.877], [-10.757, 6.331, 21.876], [-5.74, 7.758, 21.868], [-2.234, 4.201, 21.86], [2.777, 5.62, 21.883], [-4.737, 3.494, 21.886], [0.264, 4.907, 21.892], [-3.236, 8.464, 21.871]]}, "structure_relaxed_in_r2scan": {"lattice_angstrom": [[4.01, 5.671, 0.0], [-12.029, 5.671, 0.0], [-4.702, 2.292, 40.59]], "species": ["Os", "Os", "Os", "Os", "Os", "Os", "Os", "Os", "Os", "Os", "Os", "Os", "Os", "Os", "Os", "Os", "Os", "Os", "Os", "Os", "Os", "Os", "Os", "Os", "Os", "Os", "Os", "Os", "Os", "Os", "Ga", "Os", "As", "Ga", "As", "Ga", "Ga", "As", "Ga", "As", "As", "As", "As", "Ga", "Ga", "As", "Ga", "Ga", "Ga", "Ga", "Ga", "Ga", "As", "As", "As", "As", "Ga", "As", "Ga", "As", "Ga", "As", "Ga", "As", "Ga", "As", "Ga", "As", "Ga", "As", "Ga", "As", "Ga", "As", "Ga", "As", "Ga", "As", "Ga", "As", "Ga", "As", "Ga", "As", "Ga", "As", "Ga", "As", "Ga", "As", "Ga", "As", "Ga", "As", "Ga", "As", "Ga", "As", "Ga", "As", "Ga", "As", "Ga", "As", "Ga", "As", "Ga", "As", "Ga", "As", "Ga", "As", "As", "As", "As", "As", "Ga", "Ga", "Ga", "Ga", "Ga", "Ga", "As", "Ga", "As", "Ga", "As", "As", "As", "Ga", "As", "Ga", "As", "Ga", "As", "Ga", "Os", "Os", "Os", "Os", "Os", "Os", "Os", "Os", "Os", "Os", "Os", "Os", "Os", "Os", "Os", "Os", "Os", "Os", "Os", "Os", "Os", "Os", "Os", "Os", "Os", "Os", "Os", "Os", "Os", "Os", "Os", "Os", "Os", "Os", "Os", "Os", "Os", "Os", "Os", "Os", "Os", "Os", "Os", "Os", "Os", "Os", "Os", "Os", "Os", "Os", "Os", "Os", "Os", "Os", "Os", "Os", "Os", "Os", "Os", "Os", "Os", "Os", "Os"], "cartesian_positions_angstrom": [[1.948, 4.032, -17.156], [-0.551, 3.344, -17.148], [-4.066, 6.913, -17.134], [-9.067, 5.466, -17.125], [-1.554, 7.61, -17.135], [-6.554, 6.158, -17.132], [-7.562, 10.426, -17.137], [-3.06, 2.618, -17.13], [-2.3, 5.102, -16.343], [-10.818, 7.233, -16.371], [-8.324, 7.935, -16.378], [2.712, 6.541, -16.315], [-5.819, 8.641, -16.287], [0.202, 5.825, -16.317], [-3.306, 9.37, -16.315], [-4.81, 4.412, -16.283], [-6.294, 10.738, -14.807], [-2.818, 7.23, -14.848], [-8.874, 10.11, -14.816], [-0.291, 7.935, -14.808], [0.726, 3.724, -14.832], [-1.781, 3.004, -14.796], [-5.334, 6.499, -14.751], [-7.851, 5.797, -14.735], [-3.538, 4.785, -13.978], [-4.562, 8.924, -13.935], [-7.124, 8.355, -13.974], [0.009, 1.192, -13.938], [-1.056, 5.519, -13.958], [1.451, 6.194, -13.953], [-9.545, 7.578, -13.96], [-6.033, 4.036, -13.825], [-7.758, 10.425, -12.572], [-1.935, 7.466, -12.442], [-7.834, 4.947, -12.397], [-2.282, 2.384, -12.317], [-5.667, 7.668, -12.141], [0.407, 4.898, -12.084], [0.746, 2.508, -12.001], [-4.307, 3.925, -11.84], [-10.088, 7.167, -10.063], [-1.917, 1.53, -9.987], [-2.101, 6.993, -10.033], [-8.009, 11.301, -10.054], [-8.054, 5.797, -10.057], [-5.948, 7.007, -9.885], [0.048, 5.844, -9.876], [-4.035, 5.487, -9.938], [-2.054, 8.482, -8.054], [-10.048, 8.494, -8.011], [-6.0, 8.551, -7.981], [-1.946, 2.869, -7.97], [-8.029, 4.296, -8.076], [-8.035, 9.894, -8.039], [0.033, 4.29, -7.997], [-4.015, 4.158, -7.935], [-8.019, 5.671, -6.015], [-6.015, 7.088, -6.015], [-4.01, 5.671, -6.015], [-2.005, 7.088, -6.015], [0.0, 0.0, -6.015], [-10.024, 7.088, -6.015], [0.0, 5.671, -6.015], [-2.005, 1.418, -6.015], [-6.015, 8.506, -4.01], [-8.019, 4.253, -4.01], [-6.015, 2.835, -4.01], [-4.01, 4.253, -4.01], [2.005, 2.835, -4.01], [-8.019, 9.924, -4.01], [-2.005, 2.835, -4.01], [0.0, 4.253, -4.01], [-8.019, 5.671, -2.005], [-6.015, 7.088, -2.005], [-4.01, 5.671, -2.005], [-2.005, 7.088, -2.005], [-12.029, 5.671, -2.005], [-10.024, 7.088, -2.005], [0.0, 5.671, -2.005], [-2.005, 1.418, -2.005], [-6.015, 8.506, 0.0], [-8.019, 4.253, 0.0], [-6.015, 2.835, 0.0], [-4.01, 4.253, 0.0], [2.005, 2.835, 0.0], [-8.019, 9.924, 0.0], [-2.005, 2.835, 0.0], [0.0, 4.253, 0.0], [-8.019, 5.671, 2.005], [-6.015, 7.088, 2.005], [-4.01, 5.671, 2.005], [-2.005, 7.088, 2.005], [0.0, 0.0, 2.005], [-10.024, 7.088, 2.005], [0.0, 5.671, 2.005], [-2.005, 1.418, 2.005], [-6.015, 8.506, 4.01], [-8.019, 4.253, 4.01], [-6.015, 2.835, 4.01], [-4.01, 4.253, 4.01], [-10.024, 8.506, 4.01], [-8.019, 9.924, 4.01], [-2.005, 2.835, 4.01], [0.0, 4.253, 4.01], [-8.019, 5.671, 6.015], [-6.015, 7.088, 6.015], [-4.01, 5.671, 6.015], [-2.005, 7.088, 6.015], [0.0, 0.0, 6.015], [-10.024, 7.088, 6.015], [0.0, 5.671, 6.015], [-2.005, 1.418, 6.015], [-8.033, 4.158, 7.924], [-3.971, 4.223, 7.976], [-8.017, 9.95, 8.059], [-0.011, 4.292, 8.073], [-10.028, 8.591, 7.962], [-1.976, 8.515, 7.98], [-6.052, 8.464, 8.053], [-1.98, 2.78, 8.079], [-8.088, 5.532, 9.892], [-3.947, 5.683, 9.914], [-9.998, 7.03, 9.843], [3.875, 5.896, 9.921], [-6.081, 6.935, 10.014], [0.134, 5.834, 10.029], [-1.961, 7.149, 9.987], [-2.006, 1.711, 10.264], [-4.382, 9.677, 11.796], [-9.838, 7.737, 12.095], [-3.69, 4.756, 12.268], [-2.37, 8.152, 12.198], [-7.973, 10.727, 12.29], [-6.027, 7.595, 12.358], [0.16, 4.924, 12.517], [-1.74, 2.066, 13.641], [-6.212, 9.832, 13.756], [-2.75, 6.375, 13.891], [-5.257, 5.674, 13.903], [-8.764, 9.089, 13.854], [0.696, 2.844, 13.885], [-7.744, 4.989, 13.912], [-0.215, 7.045, 13.892], [-0.029, 0.29, 14.627], [-3.453, 3.848, 14.642], [-9.544, 6.668, 14.665], [-5.983, 3.165, 14.694], [1.538, 5.253, 14.701], [-7.017, 7.404, 14.743], [-4.476, 8.09, 14.735], [-1.036, 4.597, 14.738], [-7.509, 9.541, 16.218], [-3.997, 5.975, 16.243], [-9.009, 4.586, 16.204], [-10.023, 8.818, 16.191], [-1.482, 6.698, 16.216], [-0.502, 2.412, 16.264], [-2.981, 1.742, 16.26], [-6.5, 5.264, 16.264], [0.263, 4.917, 17.033], [-5.758, 7.771, 17.045], [-3.252, 8.449, 17.04], [-10.76, 6.32, 17.044], [2.766, 5.639, 17.05], [-8.269, 7.083, 17.04], [-4.754, 3.508, 17.053], [-2.247, 4.201, 17.054], [-5.256, 5.635, 18.647], [-7.762, 4.923, 18.636], [-2.741, 6.332, 18.638], [0.755, 2.798, 18.621], [-6.254, 9.879, 18.641], [-1.74, 2.086, 18.656], [-8.763, 9.176, 18.629], [-0.231, 7.05, 18.624], [-7.011, 7.414, 19.474], [-9.518, 6.694, 19.481], [-4.497, 8.111, 19.475], [-0.987, 4.578, 19.478], [-12.018, 5.976, 19.481], [-3.5, 3.864, 19.482], [1.516, 5.273, 19.463], [-5.999, 3.148, 19.472], [-6.504, 5.278, 21.014], [-9.01, 4.562, 21.017], [-4.002, 5.994, 21.021], [-0.488, 2.436, 21.016], [-7.514, 9.536, 21.025], [-2.999, 1.722, 21.022], [-10.014, 8.822, 21.024], [-1.491, 6.701, 21.02], [-8.26, 7.046, 21.862], [-10.763, 6.34, 21.855], [-5.758, 7.765, 21.85], [-2.242, 4.213, 21.843], [2.767, 5.638, 21.871], [-4.748, 3.504, 21.865], [0.256, 4.919, 21.873], [-3.244, 8.464, 21.858]]}}, {"contact_face": "(0001)", "contact_strains_percent": [-2.4, -4.3], "area_angstrom2": 90.9, "formula": "As53Ga52Os103", "electron_barrier_eV": 0.36, "hole_barrier_eV": 0.87, "interface_energy_J_per_m2": 2.03, "rough_electron_barriers_at_the_semiconductors_upper_and_lower_faces_from_the_field_in_its_middle_eV": [0.74, -0.03], "k_mesh": [4, 2, 1], "largest_force_eV_per_angstrom": 0.051, "relaxation_settled": true, "thickest_mixed_layer_angstrom": 0.3, "contact_atoms": 103, "contact_atoms_over_3.6_angstrom_from_the_semiconductors": 69, "structure_from_the_learned_potential": {"lattice_angstrom": [[-8.019, 0.0, 0.0], [-4.01, -11.341, 0.0], [1.992, 0.599, 41.732]], "species": ["Os", "Os", "Os", "Os", "Os", "Os", "Os", "Os", "Os", "Os", "Os", "Os", "Os", "Os", "Os", "Os", "Os", "Os", "Os", "Os", "Os", "Os", "Os", "Os", "Os", "Os", "Os", "Os", "Os", "Os", "As", "As", "As", "As", "Ga", "Ga", "As", "Ga", "Ga", "Ga", "As", "As", "As", "As", "Ga", "Ga", "Ga", "Ga", "Ga", "Ga", "Ga", "As", "As", "As", "As", "Ga", "As", "Ga", "As", "Ga", "As", "Ga", "As", "Ga", "As", "Ga", "As", "Ga", "As", "Ga", "As", "Ga", "As", "Ga", "As", "Ga", "As", "Ga", "As", "Ga", "As", "Ga", "As", "Ga", "As", "Ga", "As", "Ga", "As", "Ga", "As", "Ga", "As", "Ga", "As", "Ga", "As", "Ga", "As", "Ga", "As", "Ga", "As", "Ga", "As", "Ga", "As", "Ga", "As", "Ga", "As", "As", "As", "As", "As", "Ga", "Ga", "Ga", "Ga", "Ga", "Ga", "As", "Ga", "Ga", "As", "As", "As", "As", "As", "Ga", "As", "As", "Ga", "Ga", "Os", "Os", "Ga", "Os", "Os", "Os", "Os", "Os", "Os", "Os", "Os", "Os", "Os", "Os", "Os", "Os", "Os", "Os", "Os", "Os", "Os", "Os", "Os", "Os", "Os", "Os", "Os", "Os", "Os", "Os", "Os", "Os", "Os", "Os", "Os", "Os", "Os", "Os", "Os", "Os", "Os", "Os", "Os", "Os", "Os", "Os", "Os", "Os", "Os", "Os", "Os", "Os", "Os", "Os", "Os", "Os", "Os", "Os", "Os", "Os", "Os", "Os", "Os", "Os", "Os", "Os", "Os", "Os", "Os", "Os", "Os", "Os", "Os", "Os"], "cartesian_positions_angstrom": [[-4.005, -8.043, -16.591], [-4.005, -3.515, -16.547], [-5.345, -10.312, -16.554], [-10.684, -10.312, -16.554], [-9.348, -3.501, -16.531], [-6.682, -3.501, -16.531], [-2.671, -5.775, -16.533], [-5.338, -5.775, -16.533], [-9.351, -8.041, -16.537], [-6.678, -8.041, -16.536], [-2.672, -1.235, -16.521], [-5.339, -1.235, -16.521], [-8.015, -5.773, -16.519], [-8.015, -1.232, -16.519], [-8.014, -10.31, -16.48], [-5.331, -8.797, -14.408], [-10.697, -8.797, -14.409], [-4.004, -1.998, -14.406], [-4.004, -11.053, -14.412], [-9.33, -6.519, -14.4], [-6.697, -6.519, -14.401], [-2.662, -4.255, -14.37], [-5.345, -4.256, -14.371], [-1.346, -1.964, -14.37], [-8.014, -4.269, -14.363], [-6.664, -1.964, -14.368], [-8.014, -8.776, -14.379], [-4.003, -6.528, -14.357], [-6.669, -11.062, -14.342], [-9.358, -11.063, -14.34], [-4.006, -5.035, -12.469], [-4.005, -8.049, -12.405], [-4.002, -0.599, -12.401], [-8.016, -1.17, -12.356], [-6.617, -3.556, -12.274], [-1.391, -3.558, -12.274], [-8.011, -6.986, -12.26], [-9.579, -9.337, -12.249], [-6.455, -9.331, -12.247], [-8.015, -0.011, -10.105], [-6.045, -10.002, -9.96], [-6.129, -4.193, -9.948], [-1.879, -4.193, -9.948], [-9.982, -10.004, -9.961], [-4.005, -5.395, -9.988], [-8.014, -5.763, -9.989], [-4.005, -0.094, -9.938], [-5.99, -8.493, -8.007], [-10.044, -8.493, -8.007], [-1.94, -2.8, -7.956], [-6.073, -2.8, -7.956], [-4.007, -7.048, -8.124], [-8.017, -1.359, -8.046], [-8.017, -7.145, -8.003], [-4.006, -1.507, -7.991], [-8.019, -5.671, -6.015], [-10.024, -9.924, -6.015], [-4.01, -5.671, -6.015], [-6.015, -9.924, -6.015], [-4.01, 0.0, -6.015], [-6.015, -4.253, -6.015], [0.0, 0.0, -6.015], [-2.005, -4.253, -6.015], [-6.015, -2.835, -4.01], [-8.019, -7.088, -4.01], [-2.005, -2.835, -4.01], [-4.01, -7.088, -4.01], [-6.015, -8.506, -4.01], [-4.01, -1.418, -4.01], [-10.024, -8.506, -4.01], [-8.019, -1.418, -4.01], [-4.01, 0.0, -2.005], [-6.015, -4.253, -2.005], [0.0, 0.0, -2.005], [-2.005, -4.253, -2.005], [-4.01, -5.671, -2.005], [-6.015, -9.924, -2.005], [-8.019, -5.671, -2.005], [-10.024, -9.924, -2.005], [-6.015, -8.506, 0.0], [-4.01, -1.418, 0.0], [-10.024, -8.506, 0.0], [-8.019, -1.418, 0.0], [-2.005, -2.835, 0.0], [-4.01, -7.088, 0.0], [-6.015, -2.835, 0.0], [-8.019, -7.088, 0.0], [-4.01, -5.671, 2.005], [-6.015, -9.924, 2.005], [-8.019, -5.671, 2.005], [-10.024, -9.924, 2.005], [0.0, 0.0, 2.005], [-2.005, -4.253, 2.005], [-4.01, 0.0, 2.005], [-6.015, -4.253, 2.005], [-2.005, -2.835, 4.01], [-4.01, -7.088, 4.01], [-6.015, -2.835, 4.01], [-8.019, -7.088, 4.01], [-10.024, -8.506, 4.01], [-8.019, -1.418, 4.01], [-6.015, -8.506, 4.01], [-4.01, -1.418, 4.01], [0.0, 0.0, 6.015], [-2.005, -4.253, 6.015], [-4.01, 0.0, 6.015], [-6.015, -4.253, 6.015], [-8.019, -5.671, 6.015], [-10.024, -9.924, 6.015], [-4.01, -5.671, 6.015], [-6.015, -9.924, 6.015], [-7.972, -1.459, 8.009], [-8.057, -7.098, 8.01], [-3.976, -7.096, 8.01], [-4.062, -1.459, 8.01], [-6.017, -8.393, 7.928], [-2.008, -2.769, 7.985], [-10.027, -8.595, 8.09], [-6.017, -2.973, 8.125], [-7.916, 0.138, 9.837], [-4.118, 0.138, 9.837], [-6.016, -9.932, 9.807], [-7.942, -5.62, 9.945], [-4.091, -5.617, 9.946], [-2.005, -4.28, 9.9], [-10.026, -9.746, 10.26], [-6.018, -4.165, 10.284], [-8.344, -6.76, 12.173], [-3.699, -6.76, 12.173], [-6.021, -9.343, 12.129], [-8.314, -0.656, 12.187], [-3.719, -0.662, 12.188], [-2.004, -3.58, 12.18], [-6.022, -3.714, 13.643], [-10.029, -5.871, 13.742], [-2.007, -1.467, 13.745], [-10.029, -10.392, 13.97], [-4.654, -10.475, 14.148], [-7.387, -10.475, 14.148], [-4.767, -1.463, 14.212], [-7.273, -1.463, 14.213], [-8.669, -8.162, 14.206], [-3.371, -8.162, 14.207], [-4.687, -5.89, 14.238], [-7.352, -5.891, 14.238], [-6.019, -8.168, 14.278], [-3.392, -3.636, 14.312], [-8.645, -3.636, 14.313], [-10.03, -7.427, 16.318], [-3.343, -0.644, 16.327], [-0.676, -0.644, 16.327], [-6.02, -9.728, 16.351], [-4.671, -7.431, 16.373], [-7.369, -7.432, 16.373], [-2.01, -2.891, 16.384], [-8.696, -5.181, 16.402], [-3.342, -5.18, 16.404], [-11.361, -9.715, 16.388], [-8.698, -9.716, 16.389], [-6.02, -0.637, 16.429], [-6.019, -5.153, 16.453], [-4.701, -2.919, 16.463], [-7.34, -2.918, 16.464], [-7.36, -5.923, 18.594], [-10.029, -5.931, 18.599], [-8.699, -8.191, 18.576], [-4.679, -5.923, 18.594], [-3.34, -8.19, 18.576], [-10.029, -10.454, 18.588], [-6.019, -8.194, 18.568], [-4.683, -10.464, 18.566], [-7.364, -1.379, 18.586], [-7.356, -10.465, 18.566], [-2.01, -1.38, 18.57], [-8.7, -3.657, 18.601], [-4.675, -1.379, 18.585], [-3.339, -3.656, 18.601], [-6.02, -3.654, 18.625], [-7.356, -7.446, 20.777], [-10.031, -7.447, 20.779], [-8.69, -9.712, 20.782], [-4.686, -7.445, 20.777], [-11.371, -9.712, 20.782], [-6.021, -0.639, 20.787], [-6.021, -9.712, 20.772], [-0.677, -0.636, 20.785], [-7.361, -2.903, 20.796], [-3.345, -0.636, 20.785], [-2.011, -2.902, 20.79], [-8.694, -5.175, 20.79], [-4.681, -2.902, 20.796], [-3.348, -5.175, 20.79], [-6.021, -5.177, 20.803], [-7.357, -5.924, 22.977], [-10.031, -5.921, 22.974], [-8.689, -8.193, 22.971], [-4.685, -5.925, 22.978], [-3.353, -8.193, 22.971], [-10.031, -10.462, 22.968], [-6.021, -8.196, 22.976], [-4.691, -10.459, 22.977], [-7.358, -1.383, 22.984], [-7.351, -10.459, 22.977], [-2.012, -1.386, 22.984], [-8.692, -3.655, 22.984], [-4.684, -1.383, 22.985], [-3.35, -3.656, 22.984], [-6.021, -3.653, 22.983]]}, "structure_relaxed_in_r2scan": {"lattice_angstrom": [[-8.019, 0.0, 0.0], [-4.01, -11.341, 0.0], [1.998, 0.585, 41.717]], "species": ["Os", "Os", "Os", "Os", "Os", "Os", "Os", "Os", "Os", "Os", "Os", "Os", "Os", "Os", "Os", "Os", "Os", "Os", "Os", "Os", "Os", "Os", "Os", "Os", "Os", "Os", "Os", "Os", "Os", "Os", "As", "As", "As", "As", "Ga", "Ga", "As", "Ga", "Ga", "Ga", "As", "As", "As", "As", "Ga", "Ga", "Ga", "Ga", "Ga", "Ga", "Ga", "As", "As", "As", "As", "Ga", "As", "Ga", "As", "Ga", "As", "Ga", "As", "Ga", "As", "Ga", "As", "Ga", "As", "Ga", "As", "Ga", "As", "Ga", "As", "Ga", "As", "Ga", "As", "Ga", "As", "Ga", "As", "Ga", "As", "Ga", "As", "Ga", "As", "Ga", "As", "Ga", "As", "Ga", "As", "Ga", "As", "Ga", "As", "Ga", "As", "Ga", "As", "Ga", "As", "Ga", "As", "Ga", "As", "Ga", "As", "As", "As", "As", "As", "Ga", "Ga", "Ga", "Ga", "Ga", "Ga", "As", "Ga", "Ga", "As", "As", "As", "As", "As", "Ga", "As", "As", "Ga", "Ga", "Os", "Os", "Ga", "Os", "Os", "Os", "Os", "Os", "Os", "Os", "Os", "Os", "Os", "Os", "Os", "Os", "Os", "Os", "Os", "Os", "Os", "Os", "Os", "Os", "Os", "Os", "Os", "Os", "Os", "Os", "Os", "Os", "Os", "Os", "Os", "Os", "Os", "Os", "Os", "Os", "Os", "Os", "Os", "Os", "Os", "Os", "Os", "Os", "Os", "Os", "Os", "Os", "Os", "Os", "Os", "Os", "Os", "Os", "Os", "Os", "Os", "Os", "Os", "Os", "Os", "Os", "Os", "Os", "Os", "Os", "Os", "Os", "Os", "Os"], "cartesian_positions_angstrom": [[-4.006, -8.034, -16.596], [-4.007, -3.5, -16.552], [-5.343, -10.302, -16.544], [-10.689, -10.3, -16.545], [-9.346, -3.489, -16.532], [-6.687, -3.49, -16.532], [-2.664, -5.767, -16.542], [-5.35, -5.768, -16.542], [-9.353, -8.029, -16.543], [-6.68, -8.03, -16.542], [-2.668, -1.228, -16.53], [-5.348, -1.227, -16.526], [-8.017, -5.762, -16.526], [-8.016, -1.218, -16.525], [-8.015, -10.299, -16.503], [-5.332, -8.78, -14.41], [-10.697, -8.78, -14.41], [-4.005, -1.975, -14.443], [-4.004, -11.057, -14.416], [-9.326, -6.512, -14.411], [-6.705, -6.512, -14.409], [-2.667, -4.248, -14.381], [-5.343, -4.251, -14.391], [-1.333, -1.963, -14.378], [-8.012, -4.246, -14.371], [-6.679, -1.963, -14.377], [-8.016, -8.766, -14.398], [-4.004, -6.512, -14.398], [-6.683, -11.049, -14.343], [-9.344, -11.048, -14.344], [-4.009, -5.022, -12.48], [-4.005, -8.039, -12.4], [-4.008, -0.661, -12.387], [-8.015, -1.109, -12.345], [-6.629, -3.525, -12.281], [-1.376, -3.526, -12.28], [-8.02, -6.959, -12.288], [-9.572, -9.4, -12.285], [-6.454, -9.406, -12.286], [-8.017, -0.004, -10.088], [-6.055, -9.992, -9.971], [-6.136, -4.201, -9.966], [-1.876, -4.204, -9.966], [-9.981, -9.99, -9.972], [-4.006, -5.397, -9.97], [-8.015, -5.778, -9.984], [-4.009, -0.083, -9.906], [-5.991, -8.495, -8.014], [-10.045, -8.495, -8.014], [-1.94, -2.813, -7.971], [-6.076, -2.812, -7.97], [-4.009, -7.046, -8.102], [-8.018, -1.361, -8.031], [-8.018, -7.144, -7.991], [-4.008, -1.513, -7.974], [-8.019, -5.671, -6.015], [-10.024, -9.924, -6.015], [-4.01, -5.671, -6.015], [-6.015, -9.924, -6.015], [-4.01, 0.0, -6.015], [-6.015, -4.253, -6.015], [0.0, 0.0, -6.015], [-2.005, -4.253, -6.015], [-6.015, -2.835, -4.01], [-8.019, -7.088, -4.01], [-2.005, -2.835, -4.01], [-4.01, -7.088, -4.01], [-6.015, -8.506, -4.01], [-4.01, -1.418, -4.01], [-10.024, -8.506, -4.01], [-8.019, -1.418, -4.01], [-4.01, 0.0, -2.005], [-6.015, -4.253, -2.005], [0.0, 0.0, -2.005], [-2.005, -4.253, -2.005], [-4.01, -5.671, -2.005], [-6.015, -9.924, -2.005], [-8.019, -5.671, -2.005], [-10.024, -9.924, -2.005], [-6.015, -8.506, 0.0], [-4.01, -1.418, 0.0], [-10.024, -8.506, 0.0], [-8.019, -1.418, 0.0], [-2.005, -2.835, 0.0], [-4.01, -7.088, 0.0], [-6.015, -2.835, 0.0], [-8.019, -7.088, 0.0], [-4.01, -5.671, 2.005], [-6.015, -9.924, 2.005], [-8.019, -5.671, 2.005], [-10.024, -9.924, 2.005], [0.0, 0.0, 2.005], [-2.005, -4.253, 2.005], [-4.01, 0.0, 2.005], [-6.015, -4.253, 2.005], [-2.005, -2.835, 4.01], [-4.01, -7.088, 4.01], [-6.015, -2.835, 4.01], [-8.019, -7.088, 4.01], [-10.024, -8.506, 4.01], [-8.019, -1.418, 4.01], [-6.015, -8.506, 4.01], [-4.01, -1.418, 4.01], [0.0, 0.0, 6.015], [-2.005, -4.253, 6.015], [-4.01, 0.0, 6.015], [-6.015, -4.253, 6.015], [-8.019, -5.671, 6.015], [-10.024, -9.924, 6.015], [-4.01, -5.671, 6.015], [-6.015, -9.924, 6.015], [-7.968, -1.455, 7.999], [-8.054, -7.085, 8.005], [-3.977, -7.085, 8.005], [-4.061, -1.454, 7.999], [-6.016, -8.389, 7.937], [-2.006, -2.764, 7.992], [-10.025, -8.58, 8.092], [-6.015, -2.964, 8.123], [-7.906, 0.158, 9.822], [-4.123, 0.158, 9.823], [-6.014, -9.932, 9.807], [-7.922, -5.588, 9.938], [-4.107, -5.587, 9.938], [-2.005, -4.288, 9.902], [-10.024, -9.715, 10.245], [-6.015, -4.112, 10.305], [-8.334, -6.773, 12.174], [-3.688, -6.764, 12.174], [-6.015, -9.327, 12.124], [-8.302, -0.656, 12.181], [-3.735, -0.658, 12.182], [-2.015, -3.625, 12.185], [-6.017, -3.699, 13.629], [-10.018, -5.88, 13.777], [-2.007, -1.456, 13.745], [-10.029, -10.407, 14.006], [-4.661, -10.488, 14.175], [-7.373, -10.489, 14.173], [-4.731, -1.445, 14.248], [-7.304, -1.447, 14.246], [-8.654, -8.165, 14.229], [-3.382, -8.161, 14.227], [-4.684, -5.914, 14.25], [-7.35, -5.914, 14.25], [-6.02, -8.21, 14.279], [-3.373, -3.633, 14.31], [-8.668, -3.632, 14.313], [-10.029, -7.441, 16.316], [-3.358, -0.646, 16.353], [-0.663, -0.645, 16.346], [-6.021, -9.739, 16.369], [-4.671, -7.432, 16.378], [-7.367, -7.431, 16.381], [-2.011, -2.914, 16.396], [-8.68, -5.171, 16.399], [-3.359, -5.171, 16.405], [-11.362, -9.718, 16.409], [-8.7, -9.718, 16.405], [-6.018, -0.657, 16.428], [-6.018, -5.158, 16.458], [-4.683, -2.917, 16.465], [-7.356, -2.917, 16.465], [-7.352, -5.934, 18.58], [-10.026, -5.939, 18.543], [-8.695, -8.2, 18.571], [-4.683, -5.933, 18.582], [-3.34, -8.2, 18.576], [-10.028, -10.464, 18.552], [-6.019, -8.205, 18.537], [-4.683, -10.466, 18.573], [-7.362, -1.391, 18.597], [-7.353, -10.467, 18.57], [-2.007, -1.39, 18.533], [-8.692, -3.667, 18.612], [-4.673, -1.39, 18.6], [-3.342, -3.668, 18.609], [-6.019, -3.662, 18.585], [-7.355, -7.448, 20.762], [-10.031, -7.449, 20.75], [-8.689, -9.714, 20.787], [-4.687, -7.448, 20.762], [-11.374, -9.714, 20.789], [-6.02, -0.638, 20.768], [-6.023, -9.716, 20.759], [-0.677, -0.638, 20.768], [-7.361, -2.905, 20.782], [-3.345, -0.638, 20.768], [-2.012, -2.906, 20.767], [-8.695, -5.182, 20.778], [-4.681, -2.906, 20.777], [-3.348, -5.182, 20.777], [-6.021, -5.18, 20.792], [-7.35, -5.934, 22.988], [-10.025, -5.934, 22.968], [-8.683, -8.203, 22.997], [-4.681, -5.936, 22.986], [-3.348, -8.204, 22.996], [-10.023, -10.472, 22.954], [-6.015, -8.209, 22.996], [-4.682, -10.472, 23.004], [-7.355, -1.398, 23.01], [-7.348, -10.471, 23.005], [-2.006, -1.393, 22.984], [-8.682, -3.665, 23.011], [-4.676, -1.398, 23.011], [-3.347, -3.666, 23.006], [-6.014, -3.665, 22.971]]}}], "notes_on_the_results": {"notes": ["at electron barriers under 0.23 eV the Fermi level is inside r²SCAN's own conduction band, whose electrons may hold the barrier up", "the search could add or remove atoms at the chemical potentials given, as if from a reservoir, and the interface energy includes what that gained; had the two crystals been their only source, with pure elements left over, the same cells would give 2.04 J/m², or less if those elements reacted in turn", "the calculated gap is 0.2 to 0.4 eV narrower than the measured one"]}, "run_times": ["structure search with the learned potential PET-MAD, 4 runs (159 to 208 atoms): 658 to 961 s each on 16 vCPUs (AMD EPYC).", "r²SCAN relaxation in our DFT code, 2 runs (159 to 169 atoms): 348 to 439 s each on 16 vCPUs (AMD EPYC).", "r²SCAN single point in our DFT code (169 atoms): 771 s on 60 vCPUs (Intel Xeon).", "r²SCAN single point in our DFT code, 3 runs (159 to 208 atoms): 167 to 289 s each on 60 vCPUs (AMD EPYC).", "r²SCAN relaxation in our DFT code, 2 runs (199 to 208 atoms): 328 to 610 s each on 60 vCPUs (AMD EPYC)."]}